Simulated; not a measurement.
{"formula": "CuAuSn", "space_group": "I4/mmm", "property": "Seebeck coefficient against doping and temperature", "of": {"carriers": "electrons"}, "method": {"name": "Boltzmann equation at a constant relaxation time, on HSE06's bands with spin–orbit coupling, as our own script fitted them to its levels and r²SCAN's", "program": "The DFT code and BoltzTraP2 26.3.1", "known_error": "In our tests on five undoped semimetals at 300 K, it had the wrong sign in two, and missed the measured coefficients by 8 to 79 μV/K, while it gave another, Fe₂VAl, a false gap of about 1 eV. In later tests with the DFT code on ScAs and WSi₂, whose bands overlap by over 1 eV, it had the right signs, and missed their small coefficients by up to 7 μV/K. Our only test on a doped crystal whose bands overlap by over 0.1 eV in r²SCAN was Cu₃SbSe₄, which is really a semiconductor, and there it missed measured coefficients by up to 370 μV/K."}, "notes": ["Each mass is that of one parabolic band with as many electrons and the same conductivity or Seebeck coefficient. Those are of the electrons alone, and count the undoped crystal's own among them.", "The values without an axis are for grains of all orientations side by side.", "While one sign of carrier conducts, the coefficient depends on how the relaxation time changes with energy, and not on its length. The second set of values has scattering in proportion to the density of states, which in doped crystals missed measurements by more, nearly always falling short, and sometimes had the wrong sign. Among undoped semimetals it had the measured sign in CoSi, NbP, NbAs, TaAs and ScAs, but on r²SCAN's bands not in Fe₂VAl.", "Doping only moves the Fermi level in the static crystal's bands, which is crude at 10²¹ per cm³. Phonon drag and polarons are left out, and whether the crystal can be so doped or so heated isn't calculated."], "caution": "Some of these results are doubtful; see the notes after them.", "structure": {"cell": {"a": 4.109, "c": 12.839}, "sites": [["Cu", "4c", 0, 0.5, 0], ["Au", "4e", 0, 0, 0.1312], ["Sn", "4e", 0, 0, 0.3451]], "relaxed_in": "r²SCAN", "starting_structure": "a calculated one from the Materials Project"}, "values": {"seebeck_coefficient_microvolt_per_K": null}, "ground_state": {"method": "r²SCAN", "program": "dft", "energy_above_hull_meV_per_atom": 24, "magnetic_order": "none"}, "notes_on_the_results": {"notes": ["The fit to HSE06's levels misses by more than our check allows. The interpolation misses further points by about 18 meV, which is more than our check allows. So the figures are only a guide, and aren't counted as this crystal's values.", "The bands are r²SCAN's, corrected by a fit to HSE06's own levels at 81 k-points. Near the edges the fit misses a point that is left out of it by about 42 meV, on average.", "The bands have an overlap of 5.07 eV, against an overlap of 4.39 eV in r²SCAN with spin–orbit coupling. A narrow gap or an overlap can change much with the method, and these results with it. HSE06 was made self-consistent on a thin k-mesh, which can widen a narrow gap by about 0.05 eV.", "Within 0.3 eV of their bottom, the conduction bands have minima at the zone-boundary point k = (0.5, 0.5, 0) (2 valleys), at the zone-boundary point k = (0.5, 0.5, 0.5) (2 valleys, 0.10 eV higher) and at a point near k = (0.44, 0.44, 0) (4 valleys, 0.25 eV higher). Here k is in the reciprocal axes of the conventional cell. Near the conduction band's bottom the fit misses one of HSE06's own levels by 117 meV, so a valley there may be only the fit's, and the electrons' masses and coefficients may be well off. Valleys with a barrier of under 15 meV between them count as one.", "BoltzTraP2 interpolated the bands from 799 k-points that symmetry leaves distinct, and misses further points in and around the overlap by about 18 meV.", "If the real crystal has a gap, even HSE06 may leave it too narrow or closed, since the structure was relaxed without one, which can move the bonds that set it.", "The undoped crystal's own electrons and holes change the coefficient by 10 μV/K or more up to 10²¹ per cm³ at 300 K, up to 10²¹ at 600 K and up to 10²¹ at 900 K, and the second set's often at heavier doping and lower temperature too. Those values hang on the overlap, and on giving electrons and holes the same relaxation time.", "The undoped values hang on the overlap, and the coefficient above all on the assumption that electrons and holes have the same relaxation time.", "The highest power factor is sought among the dopings of 10¹⁷ to 10²¹ per cm³ that give the coefficient the carriers' own sign, and leave the Fermi level within 0.5 eV of the overlap. At 300, 600 and 900 K it is still rising at one of those limits. At 300, 600 and 900 K its coefficient is under 100 μV/K in size, so the carriers' own conduction of heat would leave a poor thermoelectric."]}, "run_times": {"this_property": ["r²SCAN+SOC single point with band energies, 10 runs (6 atoms, 512 k-points): from 12 s (bands at 8 k-points) to 45 s (bands at 132 k-points) on 16 vCPUs (AMD EPYC), summing to 4.3 min.", "Gaussian-process model of a hybrid's correction to the bands, 5 runs: 1 to 2 s each on 4 vCPUs, summing to 6 s.", "HSE06+SOC single point with band energies, 4 runs (6 atoms, 32 k-points, light settings): from 4.8 min to 5.5 min (both of those: bands at 17 k-points) on 16 vCPUs (AMD EPYC), summing to 20 min.", "BoltzTraP2, band interpolation and Boltzmann transport (6 atoms, 19 bands, 799 irreducible k-points): 39 s on 4 vCPUs (Intel Xeon).", "BoltzTraP2, band interpolation and search for valleys (6 atoms, 19 bands, 799 irreducible k-points): 26 s on 4 vCPUs (Intel Xeon).", "Together these used 6.6 vCPU-hours."]}}